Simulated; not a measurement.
{"formula": "Sc7Ga3N2", "space_group": "Cmmm", "property": "electric field gradients and quadrupole couplings", "method": {"name": "r²SCAN", "program": "dft", "known_error": "In our tests on 74 crystals, 83 quadrupole couplings of various elements lay typically 10% from the measured ones, and within 25% four times in five, though small ones can be far off."}, "notes": ["The gradients are for atoms at rest. Vzz is the tensor's principal value of largest size. A coupling is the size of eQVzz/h, for the isotope's tabulated quadrupole moment Q (Stone, IAEA, INDC(NDS)-0833, 2021). A site's number counts its element's sites in the structure's order."], "caution": "Some of these results are doubtful; see the notes after them.", "structure": {"cell": {"a": 4.383, "b": 21.989, "c": 4.283}, "sites": [["Sc", "2a", 0, 0, 0], ["Sc", "4i", 0, 0.2011, 0], ["Sc", "4i", 0, 0.3966, 0], ["Sc", "4j", 0, 0.0973, 0.5], ["Ga", "2c", 0.5, 0, 0.5], ["Ga", "4j", 0, 0.3065, 0.5], ["N", "4i", 0, 0.0996, 0]], "relaxed_in": "r²SCAN", "starting_structure": "a guess, made by putting other elements into a known structure and scaling its cell"}, "values": {"sites": {"Sc1": {"Vzz_1e21_V_per_m2": -7.47, "asymmetry": 0.09, "isotope": "45Sc", "quadrupole_coupling_size_MHz": 39.7, "highest_NQR_line_MHz": 8.51}, "Sc2": {"Vzz_1e21_V_per_m2": -2.89, "asymmetry": 0.29, "isotope": "45Sc", "quadrupole_coupling_size_MHz": 15.4, "highest_NQR_line_MHz": 3.27}, "Sc3": {"Vzz_1e21_V_per_m2": -7.67, "asymmetry": 0.01, "isotope": "45Sc", "quadrupole_coupling_size_MHz": 40.8, "highest_NQR_line_MHz": 8.75}, "Sc4": {"Vzz_1e21_V_per_m2": -9.39, "asymmetry": 0.08, "isotope": "45Sc", "quadrupole_coupling_size_MHz": 50.0, "highest_NQR_line_MHz": 10.7}, "Ga1": {"Vzz_1e21_V_per_m2": 0.72, "asymmetry": 0.89, "Vzz_axis": "along b", "isotope": "69Ga", "quadrupole_coupling_size_MHz": 2.99, "highest_NQR_line_MHz": 1.68}, "Ga2": {"Vzz_1e21_V_per_m2": 4.55, "asymmetry": 0.69, "Vzz_axis": "along b", "isotope": "69Ga", "quadrupole_coupling_size_MHz": 18.8, "highest_NQR_line_MHz": 10.1}, "N": {"Vzz_1e21_V_per_m2": -1.16, "asymmetry": 0.5, "isotope": "14N", "quadrupole_coupling_size_MHz": 0.573, "highest_NQR_line_MHz": 0.501}}}, "ground_state": {"method": "r²SCAN", "program": "dft", "energy_above_hull_meV_per_atom": 53, "magnetic_order": "none"}, "notes_on_the_results": {"notes": ["By Löwdin's projections, Ga1's p orbital along the axis of Vzz holds 0.98 electrons, and the two across it 1.00 each on average; Ga2's p orbital along the axis of Vzz holds 0.82 electrons, and the two across it 0.96 each on average. These counts move charge from anions to cations, so they compare only between sites with like neighbours, and to about 0.03 electron. In our tests an imbalance of under 0.2 electron followed the gradient poorly.", "At Sc1, Sc2, Sc3, Sc4 and N, a coarser mesh of k-points may change the gradient by up to a quarter, or by 0.04 × 10²¹ V/m² where it is small.", "Where the asymmetry is near 1, Vzz's sign and axis say little."]}, "run_times": {"this_property": ["r²SCAN single point with electric field gradients, 2 runs (12 atoms): 8 s (880 k-points) and 8 s (480 k-points) on 16 vCPUs (AMD EPYC).", "r²SCAN single point (12 atoms, 480 k-points): 14 s on 16 vCPUs (AMD EPYC).", "Together these used 8.0 vCPU-minutes."]}}